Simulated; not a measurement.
{"material": "amorphous Zn₀.₆Si₀.₄O₁.₄ on 4H-SiC", "family": "amorphous insulators on GaN and silicon carbide", "design": {"channel": "4H-SiC", "host": "Zn", "guest": "Si", "share": 0.4, "nitrogen": 0}, "what": "one cell of amorphous Zn₀.₆Si₀.₄O₁.₄", "formula": "Zn32O74Si21", "method": "Quenched from the melt with the learned potential PET-MAD, which also gave the vibrations, and relaxed with its cell in r²SCAN (our DFT code). The gap with vibrations is from one snapshot, so its difference from the gap at rest is noisy. A gap is at Γ. It passes over one filled level for every 20 anions, and up to as many empty ones that are spread over fewer than ten atoms. The optical permittivity is from r²SCAN in VASP.", "check_against_measurements": {"summary": "Barriers for holes were compared with 18 photoemission values from three groups, mostly of simple oxides on GaN. A change of insulator within one group's values was 0.63 eV off, against 1.03 eV for predicting no change, but among the metal oxides alone it was hardly better than predicting no change. Barriers for electrons failed the same check (1.6 eV off, no better than no change), and oxynitrides, the interface's own dipole and the other properties are unchecked.", "properties": {"barrier for holes": {"bar": "missed, with an error in a change of 0.63 eV, where 0.5 was allowed and predicting no change gives 1.03", "least_change_taken_as_resolved": "0.65 eV"}}, "failed": {"barrier for electrons": "an error in a change of 1.63 eV, against a bar of 0.50 and 1.60 for predicting no change"}}, "known_limit": "Against 12 measured cases on GaN and SiC, ten of this method's conduction edges were within about 0.8 eV, as often high as low. MgO's was about 3 eV too low, and that of an oxide of Al and Ti 1.5 eV too high. So a change in the barrier for electrons between insulators was no better than predicting none.", "caveats": ["By our own rule, a cell is partly crystallised if its cations' strongest Bragg peak is over half a perfect crystal's. Glassy ones have 0.15 to 0.4 of it, and some lie between.", "The hybrid's gaps of these glasses can miss those of real films by about 2 eV either way. Silica's is 9.9 eV against a measured 8.9 (Afanas'ev and Stesmans, 2000), and MgO's barriers on GaN are 2.3 eV for holes and 0.1 for electrons, against a measured 1.2 and 2.8 (Supardan and colleagues, 2019)."], "quench_ps": 15.6, "partly_crystallised": false, "density_g_cm3": 3.816, "optical_permittivity_zz": 2.801, "gap_ev": {"r2scan": 3.072, "hse06": 4.39, "dielectric_dependent_pbe0": 6.236, "dielectric_dependent_pbe0_with_vibrations": 5.949}, "cations": {"Si": {"anions_around": 4.0, "median_bond_angstrom": 1.626}, "Zn": {"anions_around": 3.906, "median_bond_angstrom": 1.983}}, "largest_force_left_ev_angstrom": 0.049, "structure_from_learned_potential": {"lattice_angstrom": [[11.819, 0.0, 0.0], [0.0, 11.819, 0.0], [0.0, 0.0, 11.819]], "sites_fractional": [["Si", 0.9768, 0.8622, 0.308], ["O", 0.2442, 0.6003, 0.2081], ["O", 0.385, 0.3275, 0.4672], ["Zn", 0.1238, 0.8076, 0.0885], ["Zn", 0.3603, 0.3609, 0.7294], ["Si", 0.9927, 0.1772, 0.7435], ["O", 0.49, 0.4397, 0.6851], ["Zn", 0.4409, 0.1918, 0.5296], ["O", 0.9156, 0.3376, 0.3997], ["O", 0.8914, 0.7562, 0.863], ["O", 0.7585, 0.0704, 0.5392], ["O", 0.8625, 0.833, 0.2392], ["Zn", 0.8422, 0.7742, 0.5574], ["O", 0.8645, 0.5147, 0.0627], ["Si", 0.4449, 0.3262, 0.9759], ["O", 0.3667, 0.542, 0.4393], ["Si", 0.994, 0.42, 0.4784], ["O", 0.9736, 0.1236, 0.0865], ["O", 0.6987, 0.0424, 0.0793], ["O", 0.8614, 0.5305, 0.7816], ["O", 0.7338, 0.6612, 0.3061], ["Zn", 0.7353, 0.2117, 0.6286], ["Zn", 0.8445, 0.0776, 0.4042], ["O", 0.4851, 0.0429, 0.4976], ["O", 0.4234, 0.1584, 0.2712], ["O", 0.194, 0.9436, 0.4921], ["O", 0.0887, 0.5959, 0.8101], ["O", 0.0073, 0.3822, 0.9622], ["Zn", 0.1798, 0.3527, 0.9866], ["Si", 0.8188, 0.5135, 0.654], ["O", 0.5518, 0.2534, 0.0397], ["O", 0.287, 0.785, 0.0728], ["Zn", 0.4766, 0.2833, 0.1997], ["Zn", 0.2744, 0.8875, 0.808], ["Zn", 0.9324, 0.626, 0.9519], ["O", 0.921, 0.4416, 0.5916], ["Si", 0.2321, 0.0703, 0.9914], ["Si", 0.0422, 0.659, 0.4764], ["O", 0.7158, 0.419, 0.6478], ["O", 0.7451, 0.852, 0.4311], ["Si", 0.4402, 0.7027, 0.8044], ["O", 0.3228, 0.053, 0.095], ["O", 0.1546, 0.8431, 0.7133], ["Zn", 0.0708, 0.9611, 0.6044], ["Zn", 0.8236, 0.0014, 0.6866], ["Zn", 0.5746, 0.9281, 0.7781], ["O", 0.5399, 0.077, 0.8245], ["O", 0.4156, 0.7434, 0.2412], ["Si", 0.5227, 0.5627, 0.9983], ["O", 0.1887, 0.1361, 0.2615], ["Si", 0.3161, 0.0896, 0.2321], ["O", 0.5894, 0.2578, 0.5909], ["Zn", 0.9995, 0.4441, 0.8008], ["O", 0.3875, 0.269, 0.8695], ["O", 0.1767, 0.1921, 0.0079], ["O", 0.1245, 0.9774, 0.0057], ["O", 0.0517, 0.3006, 0.7452], ["Zn", 0.8156, 0.1451, 0.1134], ["O", 0.249, 0.4718, 0.9129], ["Zn", 0.3942, 0.129, 0.7801], ["O", 0.9913, 0.761, 0.4001], ["Si", 0.8482, 0.3181, 0.2813], ["O", 0.0429, 0.6714, 0.063], ["O", 0.1782, 0.6599, 0.4924], ["O", 0.0077, 0.5409, 0.4124], ["Si", 0.3366, 0.6802, 0.1476], ["Si", 0.2203, 0.5519, 0.8085], ["O", 0.9274, 0.8888, 0.6403], ["Zn", 0.3577, 0.9608, 0.4567], ["Si", 0.6543, 0.9116, 0.0939], ["O", 0.1549, 0.3942, 0.1555], ["O", 0.3098, 0.6594, 0.8128], ["Zn", 0.0168, 0.7442, 0.7432], ["O", 0.8126, 0.1844, 0.2812], ["O", 0.7435, 0.9252, 0.8116], ["O", 0.2873, 0.0359, 0.8722], ["O", 0.4305, 0.8398, 0.8123], ["O", 0.46, 0.4269, 0.2759], ["O", 0.5043, 0.4424, 0.9355], ["O", 0.5756, 0.4527, 0.474], ["O", 0.9066, 0.9474, 0.9703], ["O", 0.9703, 0.9837, 0.3751], ["O", 0.744, 0.4005, 0.2478], ["Zn", 0.0949, 0.233, 0.1614], ["Zn", 0.2257, 0.7934, 0.5733], ["O", 0.7282, 0.8273, 0.0117], ["Zn", 0.3072, 0.4457, 0.1971], ["Zn", 0.5687, 0.0905, 0.9804], ["Zn", 0.4017, 0.8907, 0.1526], ["O", 0.088, 0.876, 0.2321], ["O", 0.061, 0.1204, 0.6366], ["O", 0.5921, 0.8642, 0.6245], ["Zn", 0.4055, 0.6907, 0.3898], ["Zn", 0.6297, 0.9733, 0.5033], ["O", 0.7988, 0.2965, 0.0253], ["O", 0.769, 0.6194, 0.5783], ["O", 0.4915, 0.6739, 0.6806], ["O", 0.014, 0.1035, 0.858], ["O", 0.6513, 0.8615, 0.2228], ["O", 0.1201, 0.3742, 0.5071], ["O", 0.4146, 0.5927, 0.0758], ["O", 0.3213, 0.2092, 0.6558], ["Zn", 0.6672, 0.3746, 0.0779], ["Si", 0.9049, 0.3825, 0.0503], ["Si", 0.5862, 0.3949, 0.607], ["O", 0.3853, 0.8049, 0.5294], ["O", 0.9445, 0.3364, 0.1799], ["Zn", 0.1029, 0.5446, 0.1315], ["O", 0.5562, 0.7045, 0.465], ["Si", 0.5112, 0.7634, 0.5793], ["O", 0.3624, 0.3378, 0.083], ["Si", 0.0017, 0.0434, 0.9798], ["Si", 0.8169, 0.862, 0.9096], ["Zn", 0.1681, 0.2549, 0.6168], ["Si", 0.4465, 0.4332, 0.4132], ["O", 0.9823, 0.674, 0.5967], ["O", 0.5279, 0.6575, 0.9], ["O", 0.2439, 0.4777, 0.6929], ["O", 0.6328, 0.537, 0.0752], ["O", 0.5244, 0.9286, 0.0545], ["Si", 0.744, 0.7997, 0.304], ["O", 0.3245, 0.9638, 0.2902], ["Zn", 0.2366, 0.5015, 0.531], ["O", 0.8559, 0.1676, 0.7239], ["Zn", 0.7592, 0.5612, 0.1825], ["Zn", 0.672, 0.5938, 0.4478], ["Zn", 0.1434, 0.9969, 0.3443]]}, "structure_after_r2scan": {"lattice_angstrom": [[12.132, -0.284, -0.472], [-0.284, 12.097, 0.263], [-0.472, 0.263, 11.493]], "sites_fractional": [["Si", 0.9856, 0.8345, 0.282], ["O", 0.2305, 0.5928, 0.1395], ["O", 0.3642, 0.3449, 0.4614], ["Zn", 0.1065, 0.7997, 0.0458], ["Zn", 0.3962, 0.3432, 0.7293], ["Si", 0.9892, 0.1762, 0.7429], ["O", 0.5212, 0.3104, 0.652], ["Zn", 0.415, 0.2141, 0.5403], ["O", 0.9052, 0.3423, 0.4284], ["O", 0.822, 0.7618, 0.8579], ["O", 0.7518, 0.0571, 0.5115], ["O", 0.8659, 0.7845, 0.2296], ["Zn", 0.8526, 0.7721, 0.5938], ["O", 0.8624, 0.5394, 0.0743], ["Si", 0.4589, 0.3276, 0.9802], ["O", 0.352, 0.5581, 0.4439], ["Si", 0.9829, 0.4302, 0.5067], ["O", 0.9753, 0.1157, 0.0909], ["O", 0.7057, 0.0561, 0.0794], ["O", 0.8722, 0.5348, 0.7989], ["O", 0.7084, 0.6544, 0.3063], ["Zn", 0.7969, 0.2171, 0.5196], ["Zn", 0.8608, 0.9692, 0.4494], ["O", 0.4598, 0.0707, 0.5308], ["O", 0.4103, 0.1552, 0.2765], ["O", 0.1898, 0.9468, 0.5184], ["O", 0.1216, 0.5559, 0.7608], ["O", 0.0122, 0.429, 0.9838], ["Zn", 0.23, 0.3238, 0.9956], ["Si", 0.813, 0.5168, 0.6705], ["O", 0.57, 0.2633, 0.0265], ["O", 0.2748, 0.78, 0.0173], ["Zn", 0.4382, 0.2999, 0.2478], ["Zn", 0.292, 0.857, 0.861], ["Zn", 0.8824, 0.6352, 0.9333], ["O", 0.9108, 0.4461, 0.617], ["Si", 0.2197, 0.0549, 0.9882], ["Si", 0.0449, 0.6656, 0.4968], ["O", 0.7046, 0.4335, 0.6695], ["O", 0.7832, 0.8216, 0.4341], ["Si", 0.4554, 0.7006, 0.7964], ["O", 0.3012, 0.0335, 0.1073], ["O", 0.1699, 0.8344, 0.7371], ["Zn", 0.0839, 0.958, 0.6488], ["Zn", 0.8151, 0.0175, 0.6821], ["Zn", 0.5657, 0.9411, 0.773], ["O", 0.5215, 0.0747, 0.8275], ["O", 0.3794, 0.7455, 0.2214], ["Si", 0.5243, 0.5614, 0.9939], ["O", 0.1856, 0.1103, 0.2738], ["Si", 0.3076, 0.0728, 0.245], ["O", 0.6649, 0.2904, 0.495], ["Zn", 0.0043, 0.438, 0.8061], ["O", 0.3827, 0.2636, 0.8822], ["O", 0.1745, 0.1759, 0.989], ["O", 0.105, 0.9733, 0.993], ["O", 0.0515, 0.2956, 0.7659], ["Zn", 0.827, 0.1581, 0.123], ["O", 0.2429, 0.4706, 0.9274], ["Zn", 0.3754, 0.1199, 0.7911], ["O", 0.0234, 0.7611, 0.3985], ["Si", 0.8568, 0.3289, 0.2898], ["O", 0.0489, 0.6843, 0.9449], ["O", 0.177, 0.6556, 0.5267], ["O", 0.9932, 0.5507, 0.4402], ["Si", 0.3282, 0.6828, 0.1052], ["Si", 0.2491, 0.5287, 0.7991], ["O", 0.9206, 0.9224, 0.6169], ["Zn", 0.3464, 0.9697, 0.4821], ["Si", 0.6513, 0.9309, 0.103], ["O", 0.1777, 0.3463, 0.1521], ["O", 0.3315, 0.6412, 0.8051], ["Zn", 0.0695, 0.7062, 0.775], ["O", 0.8315, 0.1989, 0.2825], ["O", 0.7328, 0.9557, 0.8075], ["O", 0.2805, 0.0167, 0.8794], ["O", 0.4387, 0.8312, 0.8091], ["O", 0.4391, 0.4528, 0.2822], ["O", 0.4857, 0.4505, 0.9213], ["O", 0.5557, 0.4739, 0.4909], ["O", 0.8934, 0.9334, 0.9842], ["O", 0.9691, 0.9582, 0.3344], ["O", 0.75, 0.403, 0.2527], ["Zn", 0.1, 0.21, 0.1553], ["Zn", 0.2312, 0.7954, 0.5929], ["O", 0.6937, 0.851, 0.0068], ["Zn", 0.2894, 0.4506, 0.1936], ["Zn", 0.5782, 0.1094, 0.9769], ["Zn", 0.4095, 0.899, 0.1753], ["O", 0.0798, 0.8408, 0.1948], ["O", 0.0747, 0.1169, 0.665], ["O", 0.5802, 0.8865, 0.6126], ["Zn", 0.3867, 0.7049, 0.3818], ["Zn", 0.6017, 0.0323, 0.5182], ["O", 0.8191, 0.3183, 0.0346], ["O", 0.7719, 0.6245, 0.5909], ["O", 0.5007, 0.6825, 0.6704], ["O", 0.967, 0.099, 0.8587], ["O", 0.6748, 0.8724, 0.2326], ["O", 0.1069, 0.3876, 0.5377], ["O", 0.4263, 0.6128, 0.0601], ["O", 0.3076, 0.2075, 0.6623], ["Zn", 0.6822, 0.3685, 0.0888], ["Si", 0.9134, 0.4153, 0.0707], ["Si", 0.6153, 0.3714, 0.58], ["O", 0.3771, 0.8085, 0.5236], ["O", 0.9554, 0.3759, 0.2067], ["Zn", 0.1243, 0.5486, 0.0097], ["O", 0.545, 0.7263, 0.4526], ["Si", 0.5072, 0.7798, 0.5685], ["O", 0.3872, 0.3435, 0.089], ["Si", 0.984, 0.0346, 0.9838], ["Si", 0.7867, 0.8725, 0.9111], ["Zn", 0.1644, 0.2626, 0.6422], ["Si", 0.429, 0.4562, 0.4227], ["O", 0.9921, 0.6971, 0.615], ["O", 0.5484, 0.6536, 0.8917], ["O", 0.2923, 0.4552, 0.6986], ["O", 0.6274, 0.5226, 0.0787], ["O", 0.5207, 0.9516, 0.0815], ["Si", 0.755, 0.783, 0.3026], ["O", 0.3359, 0.9544, 0.3111], ["Zn", 0.2316, 0.5033, 0.5397], ["O", 0.8677, 0.1789, 0.6734], ["Zn", 0.7544, 0.5609, 0.1917], ["Zn", 0.6557, 0.6162, 0.4631], ["Zn", 0.1206, 0.0017, 0.3758]]}, "run_times": ["r²SCAN and HSE06 on the channel's crystal in our DFT code (8 atoms): 8 s on 16 vCPUs (Intel Xeon).", "melt, quench and vibrations of the glass with PET-MAD, 6 runs (127 atoms): 2,845 to 3,026 s each on 4 vCPUs (AMD EPYC).", "r²SCAN relaxation of the glass in our DFT code, 6 runs (127 atoms): 466 to 552 s each on 16 vCPUs (AMD EPYC, Intel Xeon).", "levels of the glass in our DFT code, once with HSE06 and twice with dielectric-dependent PBE0, 6 runs (127 atoms): 373 to 699 s each on 16 vCPUs (AMD EPYC).", "melt and quench of the insulator on the channel with PET-MAD, 10 runs (300 atoms): 920 to 1,855 s each on 16 vCPUs (AMD EPYC, Intel Xeon).", "r²SCAN relaxation of the stack in our DFT code, 10 runs (396 atoms): 322 to 882 s each on 16 vCPUs (Intel Xeon)."]}